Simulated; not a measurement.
{"formula": "Cs2C2O4", "space_group": "P2_1/c", "property": "band gap under pressure", "method": {"name": "r²SCAN, from cells of slightly less and more volume with the shape and atoms relaxed, at 0 K", "program": "dft", "known_error": "In our tests of r²SCAN on nine mostly stiff crystals without moments, the gap's dE/d ln V was on average 1.0 eV from the measured one and its dE/dP 7 meV per GPa, though a soft crystal's error per GPa can be many times that."}, "notes": ["The remaining notes are on the crystal's structure and ground state.", "The gap in r²SCAN is typically 20 to 30% too narrow, by our tests."], "caution": "Some of these results are doubtful; see the notes after them.", "values": {"gap_slope_with_pressure_meV_per_GPa": -31.1, "gap_slope_with_log_volume_eV": 0.73, "least_direct_gap_slope_with_log_volume_eV": 0.58, "hydrostatic_bulk_modulus_GPa": 23.5}, "structure": {"cell": {"a": 6.587, "b": 10.968, "c": 8.641, "beta": 97.28}, "sites": [["Cs", "4e", 0.2144, 0.2018, 0.0177], ["Cs", "4e", 0.2693, 0.5894, 0.1663], ["C", "4e", 0.1894, 0.5563, 0.7754], ["C", "4e", 0.3343, 0.6085, 0.6671], ["O", "4e", 0.046, 0.625, 0.8052], ["O", "4e", 0.2262, 0.0494, 0.3297], ["O", "4e", 0.2768, 0.6072, 0.5227], ["O", "4e", 0.5002, 0.152, 0.7657]], "relaxed_in": "r²SCAN", "starting_structure": "a measured one from the Crystallography Open Database"}, "ground_state": {"method": "r²SCAN", "program": "dft", "energy_above_hull_meV_per_atom": 19, "band_gap_eV": 4.68, "magnetic_order": "none"}, "notes_on_the_results": {"notes": ["With 2% less and more volume (steps of 0.02 in ln V), and the shape and atoms relaxed, the pressure changes by +0.50 and −0.44 GPa, which is a bulk modulus of 23.5 GPa. Each 1% of volume changes a by 0.36%, b by 0.34% and c by 0.30%, and the angles too.", "The r²SCAN gap changes by −16 meV when squeezed and by +14 meV when stretched, so dE/d ln V is 0.73 eV and dE/dP is −31.1 meV per GPa.", "The least direct gap changes by −13 meV when squeezed and by +10 meV when stretched, so its dE/d ln V is 0.58 eV and its dE/dP is −24.5 meV per GPa.", "A slope of under 1 eV in the volume is within the method's error, so even its sign is unsure.", "The remaining notes are on the crystal's structure and ground state.", "Only estimates put some other structures of this formula higher, so one may still be lower. They rest partly on a stored DFT result in the DFT code's r²SCAN+rVV10, shifted by a fit to the scale of the DFT code's r²SCAN, and partly on a structure that a learned potential relaxed, and DFT didn't."]}, "run_times": {"this_property": ["r²SCAN relaxation in a fixed cell, 7 runs (32 atoms, 72 k-points): from 23 s (3 steps) to 53 s (6 steps) on 16 vCPUs (AMD EPYC), summing to 4.3 min.", "r²SCAN single point with band energies, 3 runs (32 atoms, 20 k-points, bands at 41 k-points): 16 to 20 s each on 16 vCPUs (AMD EPYC), summing to 53 s.", "Together these used 83 vCPU-minutes."]}}